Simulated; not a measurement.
{"formula": "Cs3Rb3MnCl8", "space_group": "R-3m", "property": "electric field gradients and quadrupole couplings", "method": {"name": "r²SCAN+U+rVV10 (U = 1.7 eV on Mn)", "program": "dft", "known_error": "In our tests on 74 crystals, none a known magnet or with a U, 83 quadrupole couplings lay typically 10% from the measured ones, but small ones can be far off, and in four salts with nearly degenerate d orbitals Fe's Mössbauer splittings were mostly 1.6 to 3 times too large."}, "notes": ["The gradients are for atoms at rest. Vzz is the tensor's principal value of largest size. A coupling is the size of eQVzz/h, for the isotope's tabulated quadrupole moment Q (Stone, IAEA, INDC(NDS)-0833, 2021). A site's number counts its element's sites in the structure's order.", "The gradients are those of the magnetic state, whose order, uneven filling of the orbitals or slight distortion can give a site a gradient or an asymmetry that the structure's symmetry forbids. Where it makes a site's atoms differ, the largest is given. An NQR line leaves out the hyperfine field of that order, which would split it.", "The remaining notes are on the crystal's structure and ground state.", "In our tests on five chlorides and bromides, the gap in r²SCAN with a U was up to 1.5 eV too narrow.", "r²SCAN+U+rVV10 can choose the wrong magnetic order, or give one to a crystal that really has none."], "caution": "Some of these results are doubtful; see the notes after them.", "values": {"sites": {"Cs": {"Vzz_1e21_V_per_m2": -8.94, "asymmetry": 0.91, "isotope": "133Cs", "quadrupole_coupling_size_MHz": 0.741, "highest_NQR_line_MHz": 0.145}, "Rb": {"Vzz_1e21_V_per_m2": 4.51, "asymmetry": 0.49, "isotope": "87Rb", "quadrupole_coupling_size_MHz": 14.6, "highest_NQR_line_MHz": 7.57}, "Mn": {"Vzz_1e21_V_per_m2": 0.176, "asymmetry": 0.0, "isotope": "55Mn", "quadrupole_coupling_size_MHz": 1.4, "highest_NQR_line_MHz": 0.421}, "Cl1": {"Vzz_1e21_V_per_m2": 0.29, "asymmetry": 0.0, "Vzz_axis": "along c", "isotope": "35Cl", "quadrupole_coupling_size_MHz": 0.567, "highest_NQR_line_MHz": 0.283}, "Cl2": {"Vzz_1e21_V_per_m2": 5.16, "asymmetry": 0.06, "Vzz_axis": "towards a neighbouring Mn", "isotope": "35Cl", "quadrupole_coupling_size_MHz": 10.2, "highest_NQR_line_MHz": 5.1}}}, "structure": {"cell": {"a": 9.168, "c": 23.548}, "sites": [["Cs", "9d", 0.5, 0, 0.5], ["Rb", "9e", 0.5, 0, 0], ["Mn", "3a", 0, 0, 0], ["Cl", "6c", 0, 0, 0.256], ["Cl", "18h", 0.1344, 0.8656, 0.0632]], "relaxed_in": "r²SCAN+U+rVV10 (U = 1.7 eV on Mn)", "starting_structure": "a calculated one from the Alexandria database"}, "ground_state": {"method": "r²SCAN+U+rVV10", "program": "dft", "energy_above_hull_meV_per_atom": 59, "magnetic_order": "ferromagnetic", "kind_of_order_is_decided_in_this_method": false}, "notes_on_the_results": {"notes": ["By Löwdin's projections, Cl1's p orbital along the axis of Vzz holds 1.88 electrons, and the two across it 1.88 each on average; Cl2's p orbital along the axis of Vzz holds 1.86 electrons, and the two across it 1.90 each on average. These counts move charge from anions to cations, so they compare only between sites with like neighbours, and to about 0.03 electron. In our tests an imbalance of under 0.2 electron followed the gradient poorly.", "Where the asymmetry is near 1, Vzz's sign and axis say little.", "The remaining notes are on the crystal's structure and ground state.", "The magnetic order is undecided, since the lowest states are too close to rank with confidence. The spins lie 9.2 Å or more apart and hardly couple, so they would be paramagnetic at all but the lowest temperatures.", "The gap depends on the order: in r²SCAN+U+rVV10 and on the same k-points, another state, with opposed spins and no net moment, has a gap that is 0.08 eV wider."]}, "run_times": {"this_property": ["r²SCAN+U+rVV10 single point with electric field gradients (15 atoms, 4×4×4 k-mesh, spin-polarised): 19 s on 16 vCPUs (Intel Xeon).", "r²SCAN+U+rVV10 single point (15 atoms, 4×4×4 k-mesh, spin-polarised): 32 s on 16 vCPUs (Intel Xeon).", "Together these used 14 vCPU-minutes."]}}